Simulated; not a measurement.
{"subject": "Segregation of O as an interstitial to the coincidence interface of B20 CoSi(001) with bcc Ta(110)", "series": ["Guests as interstitials at the coincidence interface of B20 CoSi(001) with bcc Ta(110), in which the guest changes", "O as an interstitial at the interfaces of CoSi (B20), in which the other material or the faces that meet changes"], "method": "Plane-wave PAW r²SCAN, at a cutoff of 540 eV, with no spin–orbit coupling, zero-point energy or entropy. The periodic cell has 204 sites and one guest for every 1.15 nm² of the interface, 8.8 Å from its images. Its size is fixed, and its second interface, whose atoms are held, is 13.6 Å away across the CoSi. The learned potential PET-MAD proposed forms at the interface from 66 starts, and from more in a second search. r²SCAN relaxed 7 of those forms, mostly the likeliest to be lowest. The perfect crystal, in a cell of 128 sites, was searched likewise. Throughout, the perfect crystal included, the guest is an added atom. It may prefer another sort of site, which isn't compared here. A guest beside a vacancy wasn't tried, and a large one may lie lower there. Nor was it tried on the sites of the Ta or inside that, where it may lie lower. Relaxations ran to 0.015 eV/Å, looser than the program's default, on 3 k-points with a Gaussian smearing of 0.25 eV. Each energy is a single point on 22 k-points, at a smearing of 0.15 eV, with a search for lower electronic states, extrapolated to no smearing. In those the program solves a few k-points and interpolates to the rest, which isn't its default, and the search's trials take a coarser mesh. The other cells' meshes are about as dense. The other methods are such single points on r²SCAN's lowest structures, scaled to their own volume of CoSi: PBEsol (510 eV, lengths × 1.0007) and RPBE (510 eV, lengths × 1.0174). Neighbours are an element's atoms up to 1.25 times as far as its nearest. A segregation energy is a form's energy less that of the guest's lowest form in the perfect crystal, so a negative one means that the interface binds it. Whether the guest would dissolve or precipitate isn't tested.", "known_errors": "In our tests on 6 cases at interfaces, twice the area moved the lowest segregation energy by 0.04 eV on average (8% of the mean size, and at most 0.11 eV), and the change in the work of separation by 0.07 eV on average (8% of the mean size, and at most 0.18 eV). Harder searches on other potentials found a form over 0.05 eV lower, in the bulk or at the interface, in none of 20 random cases, and on the faces in 4 of 20. None of those tests had a compound wire or SiO2. An added guest in a conducting compound has many forms. ", "lab_check": "Too few measurements could be compared to pass or fail our segregation energies at interfaces. Against the only one, a loosely measured enthalpy at Al's interface with Al₂O₃, r²SCAN bound the guest too weakly, by 57% of the measured size.", "clean_interface": {"method": "r²SCAN", "surface_cells_of_wire_and_partner": [6, 15], "angle_between_their_shortest_lattice_vectors_deg": 1.0, "wire_strain_percent": 0, "partner_principal_strains_percent": [2.7, -3.2], "wire_thickness_A": 13.6, "partner_thickness_A": 9.3, "wire_atoms_in_a_full_layer": 24, "wire_atoms_added_at_the_interface": 0, "wires_outer_layers": [{"atoms": 24, "spacing_from_the_partners_first_layer_A": 2.4}], "pairs_across_the_interface": {"Co-Ta": {"shortest_A": 2.35, "within_3.55_A": {"pairs_per_nm2": 30.4, "mean_A": 2.98}}, "Si-Ta": {"shortest_A": 2.47, "within_3.37_A": {"pairs_per_nm2": 27.8, "mean_A": 2.87}}}, "work_of_separation_J_m2": 3.81, "work_of_parting_one_layer_within_the_wire_J_m2": 3.12, "doubts": ["Some of these results are doubtful; see the notes after them."], "found_by": "learned potentials' searches over translations and the number of the wire's formula units, with the lowest forms relaxed in r²SCAN. The orientation and termination were chosen, and the interface was kept sharp.", "notes_on_the_results": {"doubts": ["It has an electronic state 0.09 eV a cell below the one in which it was relaxed."]}}, "doubts": ["Some of these results are doubtful; see the notes after them."], "in_the_perfect_crystal": [{"form": "interstitial", "r²SCAN": {"nearest_site_of_the_clean_cell_A": 1.38, "guest_to_neighbours_A": {"Si": [1.7, 1.72], "Co": [1.83, 1.87]}, "guest_Voronoi_volume_A3": 7.9, "largest_move_of_the_host_A": 0.35, "guest_Bader_charge_e": -1.62}}, {"form": "interstitial", "r²SCAN": {"nearest_site_of_the_clean_cell_A": 1.24, "guest_to_neighbours_A": {"Si": [1.66, 1.89], "Co": [1.83, 1.94]}, "guest_Voronoi_volume_A3": 7.8, "largest_move_of_the_host_A": 0.46, "guest_Bader_charge_e": -1.56, "above_the_lowest_eV": 1.09}}], "at_the_interface": [{"form": "interstitial, 1.2 Å from the plane, towards the Ta", "such_places_per_nm2": 0.87, "r²SCAN": {"nearest_site_of_the_clean_cell_A": 1.5, "guest_to_neighbours_A": {"Ta": [2.04, 2.05, 2.15, 2.15, 2.18]}, "guest_Voronoi_volume_A3": 11.2, "largest_move_of_the_host_A": 0.55, "guest_Bader_charge_e": -1.39, "segregation_energy_eV": -5.15}}, {"form": "interstitial, 1.2 Å from the plane, towards the Ta", "such_places_per_nm2": 0.87, "r²SCAN": {"nearest_site_of_the_clean_cell_A": 1.71, "guest_to_neighbours_A": {"Ta": [2.01, 2.04, 2.11, 2.21, 2.35]}, "guest_Voronoi_volume_A3": 11.3, "largest_move_of_the_host_A": 0.31, "guest_Bader_charge_e": -1.38, "segregation_energy_eV": -5.1}}, {"form": "interstitial, 1.3 Å from the plane, towards the Ta", "such_places_per_nm2": 0.87, "r²SCAN": {"nearest_site_of_the_clean_cell_A": 1.51, "guest_to_neighbours_A": {"Ta": [2.01, 2.03, 2.13, 2.18, 2.21]}, "guest_Voronoi_volume_A3": 11.2, "largest_move_of_the_host_A": 0.51, "guest_Bader_charge_e": -1.39, "segregation_energy_eV": -5.02}}, {"form": "interstitial, 1.3 Å from the plane, towards the Ta", "such_places_per_nm2": 0.87, "r²SCAN": {"nearest_site_of_the_clean_cell_A": 1.62, "guest_to_neighbours_A": {"Ta": [2.01, 2.02, 2.15, 2.19, 2.21]}, "guest_Voronoi_volume_A3": 11.0, "largest_move_of_the_host_A": 0.43, "guest_Bader_charge_e": -1.39, "segregation_energy_eV": -4.86}}, {"form": "interstitial, 1.3 Å from the plane, towards the Ta", "such_places_per_nm2": 0.87, "r²SCAN": {"nearest_site_of_the_clean_cell_A": 1.63, "guest_to_neighbours_A": {"Ta": [2.02, 2.03, 2.08, 2.2, 2.35]}, "guest_Voronoi_volume_A3": 11.2, "largest_move_of_the_host_A": 0.39, "guest_Bader_charge_e": -1.39, "segregation_energy_eV": -4.74}}, {"form": "interstitial, 1.3 Å from the plane, towards the Ta", "such_places_per_nm2": 0.87, "r²SCAN": {"nearest_site_of_the_clean_cell_A": 1.69, "guest_to_neighbours_A": {"Ta": [2.0, 2.03, 2.04, 2.32, 2.36]}, "guest_Voronoi_volume_A3": 11.2, "largest_move_of_the_host_A": 0.32, "guest_Bader_charge_e": -1.37, "segregation_energy_eV": -4.67}}], "lowest_form": {"segregation_energy_eV": {"r²SCAN": -5.15, "PBEsol": -5.18, "RPBE": -4.81}, "agreement": "The methods agree on the sign. In r²SCAN, PBEsol and RPBE the interface binds the guest. They span 0.37 eV, or 7% of the largest."}, "cohesion": {"method": "The cell is parted between its two materials by 13 Å of vacuum, with a dipole correction, and relaxed. The change in the work of separation is the guest's energy on the faces less that in its lowest form at the interface (Rice and Wang's measure), so a positive one strengthens it and a negative one embrittles it. This is ideal brittle parting, with no plasticity, and it matters only as far as the guest gathers there. r²SCAN relaxed 3 of the potential's forms on the faces. The two materials stay joined at the cell's second interface.", "lab_check": "This sort missed its lab check, of the sign of a guest's effect on adhesion. With the guest in the lowest form that counted on either face, r²SCAN (in some cases r²SCAN+rVV10) had the right sign in 12 of 13 cases where it lowers a measured adhesion, and in 6 of 11 where it raises one (3 of 11 before we found values on oxides' faces unsound, and stopped counting them). With the guest kept on the wire's face those were 9 of 13 and 9 of 11. Most of the measurements are loose, and a bare face can be far more reactive than a real one.", "doubts": ["Some of these results are doubtful; see the notes after them."], "with_the_guest_on_the_face_of_the_wire": {"form": "added, 1.0 Å beyond the outermost plane of the face of CoSi", "r²SCAN": {"guest_to_neighbours_A": {"Si": [1.73, 1.82], "Co": [2.0]}, "largest_move_of_the_host_A": 0.33, "guest_Bader_charge_e": -1.57, "change_in_work_function_eV": 0.1, "segregation_energy_eV": -4.05}, "change_in_work_of_separation_eV_per_guest": {"r²SCAN": 1.1, "PBEsol": 1.16, "RPBE": 0.85}, "at_this_coverage": {"r²SCAN": {"J_m2": 0.15, "percent_of_the_clean_work": 4.0}}, "agreement": "The methods agree on the sign. In r²SCAN, PBEsol and RPBE it raises the work of this parting, which isn't the easiest. They span 0.31 eV, or 27% of the largest."}, "with_the_guest_on_the_face_of_the_other_material": {"form": "added, 1.1 Å beyond the outermost plane of the face of Ta", "r²SCAN": {"guest_to_neighbours_A": {"Ta": [2.03, 2.04, 2.07]}, "largest_move_of_the_host_A": 0.26, "guest_Bader_charge_e": -1.27, "change_in_work_function_eV": -0.11, "segregation_energy_eV": -6.38}, "change_in_work_of_separation_eV_per_guest": {"r²SCAN": -1.23, "PBEsol": -1.03, "RPBE": -1.32}, "at_this_coverage": {"r²SCAN": {"J_m2": -0.17, "percent_of_the_clean_work": -4.5}}, "agreement": "The methods agree on the sign. In r²SCAN, PBEsol and RPBE it lowers the work of separation of the interface. They span 0.29 eV, or 22% of the largest."}, "notes_on_the_results": {"doubts": ["In r²SCAN and RPBE, on the faces, the cell without the guest is magnetic, which may be an artefact.", "The clean CoSi parts more easily within itself, so this isn't where the joint would break, and its own atoms may also gain by staying on the other face."]}}, "structure": {"about": "The lowest form at the interface, relaxed in r²SCAN, in Å, from the guest outwards. The interface is normal to z.", "cell": [[8.764, 0.0, 0.0], [-4.382, 13.147, 0.0], [-0.828, -0.681, 22.894]], "atoms": "O 0.00 0.00 0.00; Ta 1.19 1.65 -0.16; Ta -1.31 -1.56 -0.20; Ta 1.71 -1.31 -0.04; Ta -0.09 0.03 2.15; Ta -1.76 1.27 -0.23; Si 0.24 -0.77 -3.00; Co -1.96 -0.69 -2.37; Si 1.58 1.27 -2.58; Co 2.51 -0.72 -2.28; Co -0.64 1.37 -3.19; Ta 0.77 -2.64 2.21; Ta -0.93 2.70 2.09; Ta 2.90 0.06 2.10; Ta -3.00 -0.01 2.06; Ta -0.20 -3.94 -0.36; Si 1.54 -2.90 -2.22; Ta 2.02 2.72 2.15; Si -2.90 1.38 -2.44; Ta -2.17 -2.62 2.24; Ta 0.08 4.06 -0.40; Ta 3.93 1.38 -0.50; Co -0.61 -2.98 -3.11; Si -2.67 -2.88 -2.24; Co -1.84 3.46 -2.33; Co 2.35 3.33 -2.33; Si 0.24 3.55 -3.12; Ta 0.98 1.35 4.46; Ta 2.73 -3.94 -0.12; Ta -1.10 -1.30 4.52; Ta 4.67 -1.35 -0.36; Si -1.95 0.09 -4.54; Ta -2.85 4.04 -0.18; Ta 3.69 -2.58 2.17; Ta -1.97 1.30 4.44; Ta 1.80 -1.32 4.50; Ta -3.83 2.61 2.06; Co 1.59 -2.08 -4.38; Si 2.46 0.05 -4.56; Co 3.76 1.38 -3.29; Co 1.56 2.31 -4.56; Co 0.30 0.12 -5.36; Si 4.62 -0.75 -3.05; Co -2.81 -2.08 -4.41; Co 3.79 -3.04 -2.90; Si -0.56 -2.12 -5.25; Ta -1.21 -5.20 2.22; Co -2.84 2.36 -4.49; Ta 1.08 5.30 2.13; Si -0.60 2.27 -5.33; Ta 1.66 -5.23 2.21; Co -1.84 -5.19 -2.17; Ta 0.10 3.98 4.43; Si 0.24 -5.19 -2.93; Ta -0.20 -3.89 4.57; Ta -1.82 5.31 2.13; Si -4.15 3.54 -2.71; Co 2.36 -5.23 -2.22; Ta -4.02 -1.27 4.50; Si 1.52 5.59 -2.23; Si -1.95 -4.33 -4.38; Ta 0.61 -6.44 -0.20; Co -0.60 5.72 -3.10; Ta -2.88 3.94 4.38; Ta 2.69 -3.94 4.57; Si 2.47 -4.31 -4.36; Si -1.95 4.46 -4.48; Si -2.69 5.66 -2.28; Ta -4.87 1.34 4.41; Si 2.46 4.44 -4.43; Co -4.08 0.12 -5.37; Ta -3.17 -3.92 4.51; Ta 0.00 0.12 6.77; Co 0.31 -4.27 -5.27; Si 3.80 -2.16 -5.20; Ta 5.52 -3.98 -0.06; Co -1.89 -0.80 -6.62; Si 3.82 2.31 -5.35; Co 0.31 4.53 -5.34; Ta -5.68 4.13 -0.22; Si 1.61 1.45 -6.71; Co 2.50 -0.83 -6.62; Ta -0.96 2.69 6.65; Ta 2.82 0.07 6.70; Ta 4.55 -5.24 2.22; Si -2.77 1.46 -6.69; Ta -4.71 5.29 2.15; Si 1.62 -2.96 -6.60; Si 4.66 -5.19 -2.55; Ta 3.57 -6.55 -0.27; Si 0.24 -0.74 -7.46; Ta -2.99 -0.02 6.94; Ta -2.14 -2.65 6.79; Ta 0.76 -2.58 7.11; Ta 1.90 2.74 6.84; Co -0.63 1.42 -7.55; Si -2.76 -2.96 -6.61; Co -1.90 3.61 -6.64; Co 2.49 3.62 -6.64; Ta 0.66 -6.53 4.52; Co -0.62 -3.00 -7.47; Co 1.56 6.69 -4.29; Co -4.10 4.53 -5.33; Co -5.03 5.66 -2.92; Ta 3.81 -2.60 6.82; Co 4.69 -4.26 -5.26; Ta -5.76 3.94 4.44; Ta -3.90 2.57 6.85; Ta -2.29 -6.59 4.48; Si 0.25 3.66 -7.49; Co -2.82 6.66 -4.37; Si -0.55 6.67 -5.20; Co 3.76 1.42 -7.55; Co -1.89 -5.20 -6.53; Ta -1.92 5.19 6.63; Ta 3.56 -6.56 4.46; Ta -1.28 -5.35 6.74; Co 2.50 -5.18 -6.54; Ta 1.11 5.28 6.95; Si 4.63 -0.75 -7.47; Co 3.76 -3.00 -7.47; Ta 1.70 -5.29 7.03; Si 1.63 5.84 -6.62; Co -0.69 -0.69 8.93; Si 0.25 -5.15 -7.41; Si -1.95 0.09 -8.84; Si -1.53 1.50 8.80; Co 1.56 -2.08 -8.73; Si 2.43 0.10 -8.82; Ta 6.51 -6.46 -0.03; Si -2.76 5.84 -6.63; Co 1.57 2.35 -8.83; Si -4.13 3.67 -7.49; Si 1.57 -0.54 9.17; Co -2.81 -2.08 -8.75; Si 3.05 1.60 8.84; Co -0.62 5.79 -7.50; Co -2.82 2.34 -8.82; Co -0.47 3.95 8.75; Si -1.37 -2.75 9.15; Co 0.69 1.65 9.50; Co 0.30 0.16 -9.67; Co 3.85 -0.60 8.89; Ta -4.70 5.19 6.73; Si -4.98 6.63 -5.15; Ta 4.59 -5.32 6.84; Si -0.58 -2.11 -9.60; Si 2.81 -2.70 9.07; Si -0.57 2.30 -9.69; Si -1.93 -4.32 -8.80; Si -2.81 -0.60 9.66; Si 2.45 -4.33 -8.79; Co -0.42 -4.76 8.92; Si -1.93 4.48 -8.88; Si 4.64 -5.14 -7.41; Si 2.45 4.48 -8.88; Si -2.72 3.88 9.11; Co 0.74 -2.66 9.92; Si 1.61 3.84 9.53; Co -3.63 1.70 9.68; Si 3.81 -2.10 -9.58; Co 0.31 -4.28 -9.65; Si 3.80 2.29 -9.71; Co -5.01 5.79 -7.51; Co -3.64 -2.73 9.75; Co 4.68 0.16 -9.69; Co 0.30 4.53 -9.76; Co 3.82 -4.73 9.00; Si -1.25 6.22 8.82; Co -5.01 3.87 8.84; Si -2.71 -4.88 9.47; Si 1.65 -4.92 9.74; Co -1.44 0.74 10.98; Co -1.90 -0.79 -10.94; Co 1.57 6.70 -8.78; Co 2.51 -0.78 -10.89; Si -0.57 -1.40 11.17; Si 1.61 1.46 -11.12; Co 2.90 0.71 10.94; Si -0.58 2.99 10.93; Co -2.80 6.70 -8.78; Si 1.62 -2.93 -10.92; Co -4.08 4.53 -9.75; Si -2.77 1.47 -11.07; Co 0.80 6.15 9.74; Co 4.69 -4.27 -9.65; Si -2.76 -2.94 -10.99; Co -1.86 3.60 -11.01; Si -0.56 6.64 -9.67; Co -3.59 6.05 9.47; Si 3.79 -1.41 11.10; Co -1.45 -3.71 11.13; Co 2.48 3.60 -11.06; Co 2.93 -3.63 11.15; Co -1.46 5.13 10.90; Co -1.86 -5.18 -10.94; Si -5.84 6.16 8.87; Co 2.49 -5.19 -10.96; Si -4.95 2.97 11.02; Si -0.53 -5.81 11.05; Si 1.63 5.84 -11.08; Si -4.94 6.65 -9.65; Si -2.74 5.82 -11.15; Si 3.82 -5.78 11.10; Co -5.80 5.14 10.96"}, "notes_on_the_results": {"doubts": ["r²SCAN gives CoSi moments here that are probably that functional's error, and which have moved its values at such interfaces by up to about 30%. So the other methods are the better guide.", "In r²SCAN, in the perfect crystal, the final single point has forces of up to 0.46 eV/Å, so the form may lie somewhat lower.", "In r²SCAN, at the interface, the cell without the guest is magnetic, which may be an artefact."]}, "run_times": ["relaxations with the learned potential PET-MAD, which propose the guest's sites, 4 runs (128 to 204 atoms): 328 to 874 s each on 16 vCPUs (AMD EPYC).", "r²SCAN relaxation, 4 runs (128 to 129 atoms): 108 to 487 s each on 8 vCPUs (AMD EPYC, Intel Xeon).", "r²SCAN single point, with a search for lower electronic states, in the DFT code, 9 runs (128 to 205 atoms): 33 to 359 s each on one H200.", "r²SCAN single point, with a search for lower electronic states, in the DFT code, 4 runs (129 to 205 atoms): 67 to 212 s each on one H100.", "PBEsol stresses of the perfect crystal, for its lattice, in the DFT code (8 atoms): 11 s on 16 vCPUs (AMD EPYC).", "PBEsol single point, with a search for lower electronic states, in the DFT code, 3 runs (128 to 204 atoms): 22 to 62 s each on one H200.", "RPBE stresses of the perfect crystal, for its lattice, in the DFT code (8 atoms): 11 s on 16 vCPUs (AMD EPYC).", "RPBE single point, with a search for lower electronic states, in the DFT code, 5 runs (128 to 205 atoms): 27 to 88 s each on one H100.", "r²SCAN relaxation (204 atoms): 521 s on 16 vCPUs (Intel Xeon).", "r²SCAN relaxation, 9 runs (204 to 205 atoms): 16 to 55 s each on one H200.", "r²SCAN relaxation, 5 runs (204 to 205 atoms): 17 to 79 s each on one H100.", "PBEsol single point, with a search for lower electronic states, in the DFT code, 3 runs (205 atoms): 31 to 81 s each on one H100.", "PBEsol single point, with a search for lower electronic states, in the DFT code (204 atoms): 615 s on 32 vCPUs (AMD EPYC).", "RPBE single point, with a search for lower electronic states, in the DFT code, 2 runs (204 atoms): 39 to 79 s each on one H200.", "r²SCAN relaxation, in which at least one calculation stopped for want of memory, 2 runs: 846 to 1,061 s each on 16 vCPUs (AMD EPYC)."]}